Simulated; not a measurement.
{"material": "amorphous La₀.₉Zr₀.₁O₁.₁₃N₀.₂₈ on GaN", "family": "amorphous insulators on GaN and silicon carbide", "design": {"channel": "GaN", "host": "La", "guest": "Zr", "share": 0.1, "nitrogen": 0.2}, "what": "one periodic stack of amorphous La₀.₉Zr₀.₁O₁.₁₃N₀.₂₈ and GaN(0001), with two interfaces", "formula": "Ga120La37Zr4H18N133O53", "method": "Quenched from the melt with the learned potential PET-MAD, and partly relaxed in r²SCAN with the channel's inner planes held. The barriers use this stack's line-up, HSE06 edges for the channel, and dielectric-dependent PBE0 edges for the vibrating glass. The channel is two mirrored halves, whose backs are capped with hydrogen and face each other across a gap.", "check_against_measurements": {"summary": "Barriers for holes were compared with 18 photoemission values from three groups, mostly of simple oxides on GaN. A change of insulator within one group's values was 0.63 eV off, against 1.03 eV for predicting no change, but among the metal oxides alone it was hardly better than predicting no change. Barriers for electrons failed the same check (1.6 eV off, no better than no change), and oxynitrides, the interface's own dipole and the other properties are unchecked.", "properties": {"barrier for holes": {"bar": "missed, with an error in a change of 0.63 eV, where 0.5 was allowed and predicting no change gives 1.03", "least_change_taken_as_resolved": "0.65 eV"}}, "failed": {"barrier for electrons": "an error in a change of 1.63 eV, against a bar of 0.50 and 1.60 for predicting no change"}}, "known_limit": "Against 12 measured cases on GaN and SiC, ten of this method's conduction edges were within about 0.8 eV, as often high as low. MgO's was about 3 eV too low, and that of an oxide of Al and Ti 1.5 eV too high. So a change in the barrier for electrons between insulators was no better than predicting none.", "caveats": ["By our own rule, a cell is partly crystallised if its cations' strongest Bragg peak is over half a perfect crystal's. Glassy ones have 0.15 to 0.4 of it, and some lie between.", "The hybrid's gaps of these glasses can miss those of real films by about 2 eV either way. Silica's is 9.9 eV against a measured 8.9 (Afanas'ev and Stesmans, 2000), and MgO's barriers on GaN are 2.3 eV for holes and 0.1 for electrons, against a measured 1.2 and 2.8 (Supardan and colleagues, 2019)."], "against_photoemission": "This very pair wasn't compared. In the check's La₂O₃ on GaN, the barrier for holes is 0.97 eV below one group's measured value. Nitrogen moves the valence edge, and this design may miss by another amount.", "quench_ps": 13.8, "partly_crystallised": false, "strongest_bragg_peak_of_the_cations": 0.413, "barriers_ev": {"electrons": 1.364, "holes": -0.884}, "r2scan_gap_at_one_k_point_ev": 1.094, "largest_force_left_ev_angstrom": 0.088, "structure_from_learned_potential": {"lattice_angstrom": [[9.567, 5.524, 0.0], [-9.567, 5.524, 0.0], [0.0, 0.0, 49.089]], "sites_fractional": [["Ga", 0.018, 0.5091, 0.5748], ["Ga", 0.1657, 0.8295, 0.5615], ["Ga", 0.0021, 0.0009, 0.574], ["Ga", 0.1616, 0.3245, 0.5732], ["Ga", 0.3498, 0.661, 0.575], ["Ga", 0.337, 0.1637, 0.5708], ["Ga", 0.494, 0.5037, 0.5628], ["Ga", 0.6746, 0.8416, 0.5735], ["Ga", 0.4947, 0.9866, 0.5713], ["Ga", 0.6681, 0.3383, 0.572], ["Ga", 0.8314, 0.6617, 0.5733], ["Ga", 0.8279, 0.1755, 0.572], ["N", 0.1823, 0.6698, 0.5582], ["N", 0.3348, 0.9973, 0.557], ["N", 0.1684, 0.1625, 0.5592], ["N", 0.3213, 0.49, 0.5566], ["N", 0.506, 0.8289, 0.5581], ["N", 0.5, 0.336, 0.5578], ["N", 0.6695, 0.6701, 0.559], ["N", 0.8397, 0.0089, 0.5597], ["N", 0.6555, 0.164, 0.5588], ["N", 0.8421, 0.5014, 0.56], ["N", 0.9961, 0.8303, 0.5592], ["N", 0.0016, 0.3363, 0.5596], ["Ga", 0.1684, 0.6632, 0.5181], ["Ga", 0.3363, 0.0019, 0.5171], ["Ga", 0.1664, 0.1665, 0.5192], ["Ga", 0.329, 0.4988, 0.5174], ["Ga", 0.5005, 0.8321, 0.5189], ["Ga", 0.5004, 0.332, 0.5176], ["Ga", 0.6693, 0.6699, 0.5181], ["Ga", 0.8342, 0.0018, 0.5195], ["Ga", 0.6655, 0.1661, 0.5189], ["Ga", 0.8354, 0.5002, 0.5196], ["Ga", 0.9968, 0.8336, 0.518], ["Ga", 0.0002, 0.3337, 0.5195], ["N", 0.0, 0.5, 0.5056], ["N", 0.1667, 0.8333, 0.5056], ["N", 0.0, 0.0, 0.5056], ["N", 0.1667, 0.3333, 0.5056], ["N", 0.3333, 0.6667, 0.5056], ["N", 0.3333, 0.1667, 0.5056], ["N", 0.5, 0.5, 0.5056], ["N", 0.6667, 0.8333, 0.5056], ["N", 0.5, 0.0, 0.5056], ["N", 0.6667, 0.3333, 0.5056], ["N", 0.8333, 0.6667, 0.5056], ["N", 0.8333, 0.1667, 0.5056], ["Ga", 0.0, 0.5, 0.4658], ["Ga", 0.1667, 0.8333, 0.4658], ["Ga", 0.0, 0.0, 0.4658], ["Ga", 0.1667, 0.3333, 0.4658], ["Ga", 0.3333, 0.6667, 0.4658], ["Ga", 0.3333, 0.1667, 0.4658], ["Ga", 0.5, 0.5, 0.4658], ["Ga", 0.6667, 0.8333, 0.4658], ["Ga", 0.5, 0.0, 0.4658], ["Ga", 0.6667, 0.3333, 0.4658], ["Ga", 0.8333, 0.6667, 0.4658], ["Ga", 0.8333, 0.1667, 0.4658], ["N", 0.1667, 0.6667, 0.4527], ["N", 0.3333, 1.0, 0.4527], ["N", 0.1667, 0.1667, 0.4527], ["N", 0.3333, 0.5, 0.4527], ["N", 0.5, 0.8333, 0.4527], ["N", 0.5, 0.3333, 0.4527], ["N", 0.6667, 0.6667, 0.4527], ["N", 0.8333, 1.0, 0.4527], ["N", 0.6667, 0.1667, 0.4527], ["N", 0.8333, 0.5, 0.4527], ["N", 0.0, 0.8333, 0.4527], ["N", 1.0, 0.3333, 0.4527], ["Ga", 0.1667, 0.6667, 0.4128], ["Ga", 0.3333, 1.0, 0.4128], ["Ga", 0.1667, 0.1667, 0.4128], ["Ga", 0.3333, 0.5, 0.4128], ["Ga", 0.5, 0.8333, 0.4128], ["Ga", 0.5, 0.3333, 0.4128], ["Ga", 0.6667, 0.6667, 0.4128], ["Ga", 0.8333, 1.0, 0.4128], ["Ga", 0.6667, 0.1667, 0.4128], ["Ga", 0.8333, 0.5, 0.4128], ["Ga", 0.0, 0.8333, 0.4128], ["Ga", 1.0, 0.3333, 0.4128], ["N", 0.0, 0.5, 0.3998], ["N", 0.1667, 0.8333, 0.3998], ["N", 0.0, 0.0, 0.3998], ["N", 0.1667, 0.3333, 0.3998], ["N", 0.3333, 0.6667, 0.3998], ["N", 0.3333, 0.1667, 0.3998], ["N", 0.5, 0.5, 0.3998], ["N", 0.6667, 0.8333, 0.3998], ["N", 0.5, 0.0, 0.3998], ["N", 0.6667, 0.3333, 0.3998], ["N", 0.8333, 0.6667, 0.3998], ["N", 0.8333, 0.1667, 0.3998], ["Ga", 0.0, 0.5, 0.3599], ["Ga", 0.1667, 0.8333, 0.3599], ["Ga", 0.0, 0.0, 0.3599], ["Ga", 0.1667, 0.3333, 0.3599], ["Ga", 0.3333, 0.6667, 0.3599], ["Ga", 0.3333, 0.1667, 0.3599], ["Ga", 0.5, 0.5, 0.3599], ["Ga", 0.6667, 0.8333, 0.3599], ["Ga", 0.5, 0.0, 0.3599], ["Ga", 0.6667, 0.3333, 0.3599], ["Ga", 0.8333, 0.6667, 0.3599], ["Ga", 0.8333, 0.1667, 0.3599], ["N", 0.1667, 0.6667, 0.3469], ["N", 0.3333, 1.0, 0.3469], ["N", 0.1667, 0.1667, 0.3469], ["N", 0.3333, 0.5, 0.3469], ["N", 0.5, 0.8333, 0.3469], ["N", 0.5, 0.3333, 0.3469], ["N", 0.6667, 0.6667, 0.3469], ["N", 0.8333, 1.0, 0.3469], ["N", 0.6667, 0.1667, 0.3469], ["N", 0.8333, 0.5, 0.3469], ["N", 0.0, 0.8333, 0.3469], ["N", 1.0, 0.3333, 0.3469], ["H", 0.3333, 1.0, 0.3261], ["H", 0.1667, 0.1667, 0.3261], ["H", 0.3333, 0.5, 0.3261], ["H", 0.5, 0.8333, 0.3261], ["H", 0.6667, 0.6667, 0.3261], ["H", 0.6667, 0.1667, 0.3261], ["H", 0.8333, 0.5, 0.3261], ["H", 0.0, 0.8333, 0.3261], ["H", 1.0, 0.3333, 0.3261], ["Ga", 0.004, 0.5037, 0.9993], ["Ga", 0.1678, 0.8346, 0.0072], ["Ga", 0.0047, 0.0004, 0.9967], ["Ga", 0.1625, 0.3277, 0.9981], ["Ga", 0.3343, 0.6643, 0.999], ["Ga", 0.3399, 0.1697, 0.9974], ["Ga", 0.501, 0.5002, 0.0072], ["Ga", 0.6695, 0.8374, 0.9993], ["Ga", 0.5019, 0.001, 0.9988], ["Ga", 0.6768, 0.3359, 0.0002], ["Ga", 0.8321, 0.6684, 0.9992], ["Ga", 0.8358, 0.1675, 0.007], ["N", 0.1714, 0.6681, 0.0134], ["N", 0.3356, 0.0034, 0.0129], ["N", 0.1716, 0.1658, 0.0118], ["N", 0.3309, 0.4964, 0.0128], ["N", 0.4999, 0.8322, 0.0123], ["N", 0.5061, 0.3339, 0.0125], ["N", 0.6672, 0.6697, 0.0135], ["N", 0.8386, 0.0008, 0.0129], ["N", 0.6678, 0.1665, 0.0141], ["N", 0.8382, 0.5053, 0.0128], ["N", 0.999, 0.8326, 0.0131], ["N", 0.0016, 0.3369, 0.0136], ["Ga", 0.1673, 0.6654, 0.0537], ["Ga", 0.3353, 0.0024, 0.0534], ["Ga", 0.1672, 0.1662, 0.0518], ["Ga", 0.3311, 0.4994, 0.0534], ["Ga", 0.4999, 0.8332, 0.0523], ["Ga", 0.5004, 0.3313, 0.0534], ["Ga", 0.6684, 0.6687, 0.0537], ["Ga", 0.8344, 0.9987, 0.0533], ["Ga", 0.6657, 0.1665, 0.0539], ["Ga", 0.8344, 0.501, 0.0526], ["Ga", 0.9983, 0.8336, 0.0534], ["Ga", 0.0018, 0.3352, 0.0537], ["N", 0.0, 0.5, 0.0659], ["N", 0.1667, 0.8333, 0.0659], ["N", 0.0, 0.0, 0.0659], ["N", 0.1667, 0.3333, 0.0659], ["N", 0.3333, 0.6667, 0.0659], ["N", 0.3333, 0.1667, 0.0659], ["N", 0.5, 0.5, 0.0659], ["N", 0.6667, 0.8333, 0.0659], ["N", 0.5, 0.0, 0.0659], ["N", 0.6667, 0.3333, 0.0659], ["N", 0.8333, 0.6667, 0.0659], ["N", 0.8333, 0.1667, 0.0659], ["Ga", 0.0, 0.5, 0.1058], ["Ga", 0.1667, 0.8333, 0.1058], ["Ga", 0.0, 0.0, 0.1058], ["Ga", 0.1667, 0.3333, 0.1058], ["Ga", 0.3333, 0.6667, 0.1058], ["Ga", 0.3333, 0.1667, 0.1058], ["Ga", 0.5, 0.5, 0.1058], ["Ga", 0.6667, 0.8333, 0.1058], ["Ga", 0.5, 0.0, 0.1058], ["Ga", 0.6667, 0.3333, 0.1058], ["Ga", 0.8333, 0.6667, 0.1058], ["Ga", 0.8333, 0.1667, 0.1058], ["N", 0.1667, 0.6667, 0.1189], ["N", 0.3333, 1.0, 0.1189], ["N", 0.1667, 0.1667, 0.1189], ["N", 0.3333, 0.5, 0.1189], ["N", 0.5, 0.8333, 0.1189], ["N", 0.5, 0.3333, 0.1189], ["N", 0.6667, 0.6667, 0.1189], ["N", 0.8333, 1.0, 0.1189], ["N", 0.6667, 0.1667, 0.1189], ["N", 0.8333, 0.5, 0.1189], ["N", 0.0, 0.8333, 0.1189], ["N", 1.0, 0.3333, 0.1189], ["Ga", 0.1667, 0.6667, 0.1587], ["Ga", 0.3333, 1.0, 0.1587], ["Ga", 0.1667, 0.1667, 0.1587], ["Ga", 0.3333, 0.5, 0.1587], ["Ga", 0.5, 0.8333, 0.1587], ["Ga", 0.5, 0.3333, 0.1587], ["Ga", 0.6667, 0.6667, 0.1587], ["Ga", 0.8333, 1.0, 0.1587], ["Ga", 0.6667, 0.1667, 0.1587], ["Ga", 0.8333, 0.5, 0.1587], ["Ga", 0.0, 0.8333, 0.1587], ["Ga", 1.0, 0.3333, 0.1587], ["N", 0.0, 0.5, 0.1718], ["N", 0.1667, 0.8333, 0.1718], ["N", 0.0, 0.0, 0.1718], ["N", 0.1667, 0.3333, 0.1718], ["N", 0.3333, 0.6667, 0.1718], ["N", 0.3333, 0.1667, 0.1718], ["N", 0.5, 0.5, 0.1718], ["N", 0.6667, 0.8333, 0.1718], ["N", 0.5, 0.0, 0.1718], ["N", 0.6667, 0.3333, 0.1718], ["N", 0.8333, 0.6667, 0.1718], ["N", 0.8333, 0.1667, 0.1718], ["Ga", 0.0, 0.5, 0.2116], ["Ga", 0.1667, 0.8333, 0.2116], ["Ga", 0.0, 0.0, 0.2116], ["Ga", 0.1667, 0.3333, 0.2116], ["Ga", 0.3333, 0.6667, 0.2116], ["Ga", 0.3333, 0.1667, 0.2116], ["Ga", 0.5, 0.5, 0.2116], ["Ga", 0.6667, 0.8333, 0.2116], ["Ga", 0.5, 0.0, 0.2116], ["Ga", 0.6667, 0.3333, 0.2116], ["Ga", 0.8333, 0.6667, 0.2116], ["Ga", 0.8333, 0.1667, 0.2116], ["N", 0.1667, 0.6667, 0.2247], ["N", 0.3333, 1.0, 0.2247], ["N", 0.1667, 0.1667, 0.2247], ["N", 0.3333, 0.5, 0.2247], ["N", 0.5, 0.8333, 0.2247], ["N", 0.5, 0.3333, 0.2247], ["N", 0.6667, 0.6667, 0.2247], ["N", 0.8333, 1.0, 0.2247], ["N", 0.6667, 0.1667, 0.2247], ["N", 0.8333, 0.5, 0.2247], ["N", 0.0, 0.8333, 0.2247], ["N", 1.0, 0.3333, 0.2247], ["H", 0.3333, 1.0, 0.2455], ["H", 0.1667, 0.1667, 0.2455], ["H", 0.3333, 0.5, 0.2455], ["H", 0.5, 0.8333, 0.2455], ["H", 0.6667, 0.6667, 0.2455], ["H", 0.6667, 0.1667, 0.2455], ["H", 0.8333, 0.5, 0.2455], ["H", 0.0, 0.8333, 0.2455], ["H", 1.0, 0.3333, 0.2455], ["O", 0.1523, 0.8128, 0.8592], ["O", 0.3338, 0.0121, 0.6598], ["La", 0.7898, 0.7129, 0.743], ["O", 0.227, 0.0814, 0.891], ["La", 0.4893, 0.3351, 0.6988], ["O", 0.7887, 0.6175, 0.7862], ["La", 0.4874, 0.8386, 0.9365], ["O", 0.9981, 0.8858, 0.7276], ["O", 0.3315, 0.1136, 0.7155], ["O", 0.6498, 0.1935, 0.7295], ["O", 0.3716, 0.8052, 0.8941], ["La", 0.2195, 0.8163, 0.6281], ["O", 0.6044, 0.8759, 0.836], ["N", 0.1988, 0.5916, 0.8279], ["La", 0.4094, 0.3196, 0.8282], ["La", 0.3702, 0.7282, 0.7977], ["O", 0.8028, 0.653, 0.6107], ["La", 0.7172, 0.0239, 0.7503], ["O", 0.3563, 0.1353, 0.6068], ["La", 0.2009, 0.4916, 0.6394], ["O", 0.3094, 0.3825, 0.7159], ["O", 0.527, 0.1859, 0.8444], ["La", 0.8706, 0.825, 0.6446], ["O", 0.7681, 0.8611, 0.776], ["O", 0.287, 0.824, 0.719], ["O", 0.6196, 0.6997, 0.6548], ["La", 0.5601, 0.155, 0.6325], ["O", 0.6497, 0.3678, 0.6086], ["O", 0.5788, 0.4821, 0.8562], ["La", 0.864, 0.5331, 0.9342], ["N", 0.4188, 0.6247, 0.6083], ["La", 0.0001, 0.0549, 0.799], ["La", 0.6949, 0.975, 0.8827], ["La", 0.6477, 0.0841, 0.8185], ["O", 0.0441, 0.0376, 0.6716], ["O", 0.0138, 0.4482, 0.9072], ["La", 0.0042, 0.3749, 0.8183], ["O", 0.3909, 0.3693, 0.6567], ["La", 0.1765, 0.1599, 0.9345], ["La", 0.0051, 0.8929, 0.8754], ["O", 0.9086, 0.1729, 0.7228], ["La", 0.7173, 0.3403, 0.8724], ["O", 0.3036, 0.5922, 0.7575], ["O", 0.1138, 0.5183, 0.7079], ["La", 0.1404, 0.8778, 0.6937], ["O", 0.8911, 0.7339, 0.9096], ["O", 0.4587, 0.5305, 0.8048], ["La", 0.5465, 0.5161, 0.6251], ["La", 0.0539, 0.254, 0.8795], ["La", 0.1741, 0.624, 0.8733], ["O", 0.3253, 0.6437, 0.9613], ["N", 0.2652, 0.4219, 0.9061], ["La", 0.4995, 0.0001, 0.6972], ["N", 0.5072, 0.0218, 0.9618], ["N", 0.0143, 0.731, 0.6553], ["O", 0.9646, 0.3461, 0.6577], ["La", 0.366, 0.4031, 0.763], ["O", 0.925, 0.8508, 0.8295], ["O", 0.1257, 0.2277, 0.835], ["La", 0.8754, 0.1249, 0.6388], ["O", 0.6279, 0.3967, 0.9128], ["O", 0.6732, 0.3336, 0.6699], ["N", 0.6447, 0.0128, 0.6572], ["O", 0.7071, 0.3363, 0.9632], ["La", 0.3302, 0.0331, 0.7629], ["O", 0.4813, 0.2715, 0.7872], ["La", 0.5182, 0.5256, 0.8991], ["O", 0.0158, 0.9928, 0.6115], ["O", 0.8661, 0.5351, 0.7313], ["O", 0.712, 0.8856, 0.6104], ["La", 0.2177, 0.1549, 0.6388], ["La", 0.3734, 0.0047, 0.8761], ["Zr", 0.5492, 0.1915, 0.9396], ["O", 0.0286, 0.528, 0.9625], ["O", 0.6362, 0.7674, 0.9085], ["La", 0.3506, 0.6312, 0.7098], ["O", 0.678, 0.8434, 0.9622], ["La", 0.0179, 0.6922, 0.8153], ["O", 0.3434, 0.7326, 0.6573], ["Zr", 0.1664, 0.4752, 0.9384], ["O", 0.8506, 0.1527, 0.7932], ["N", 0.1346, 0.3162, 0.961], ["Zr", 0.8323, 0.8438, 0.937], ["La", 0.685, 0.7076, 0.8159], ["O", 0.462, 0.9322, 0.6084], ["O", 0.9459, 0.4746, 0.7842], ["O", 0.7984, 0.2141, 0.6077], ["La", 0.8745, 0.3469, 0.7021], ["O", 0.8092, 0.6699, 0.9622], ["N", 0.9212, 0.0319, 0.9009], ["La", 0.1012, 0.1461, 0.7202], ["O", 0.5663, 0.8547, 0.7192], ["O", 0.9145, 0.4921, 0.8474], ["La", 0.8699, 0.4912, 0.6358], ["O", 0.5828, 0.476, 0.7391], ["Zr", 0.541, 0.82, 0.6366], ["La", 0.7114, 0.3877, 0.7657], ["O", 0.1524, 0.3017, 0.6111], ["N", 0.5868, 0.1096, 0.904], ["O", 0.5215, 0.987, 0.7807], ["N", 0.1806, 0.1571, 0.7678], ["O", 0.3745, 0.1928, 0.9596], ["N", 0.0792, 0.5685, 0.6115], ["La", 0.0968, 0.625, 0.7485], ["N", 0.1998, 0.807, 0.7837], ["O", 0.8278, 0.195, 0.8574], ["N", 0.9994, 0.9757, 0.9593]]}, "structure_after_r2scan": {"lattice_angstrom": [[9.567, 5.524, 0.0], [-9.567, 5.524, 0.0], [0.0, 0.0, 49.089]], "sites_fractional": [["Ga", 0.0163, 0.5061, 0.5743], ["Ga", 0.165, 0.831, 0.5617], ["Ga", 0.0013, 0.9993, 0.5732], ["Ga", 0.1588, 0.3221, 0.5726], ["Ga", 0.3463, 0.6559, 0.5743], ["Ga", 0.3388, 0.1684, 0.571], ["Ga", 0.4875, 0.515, 0.5706], ["Ga", 0.6748, 0.8394, 0.5734], ["Ga", 0.4923, 0.9831, 0.5713], ["Ga", 0.6643, 0.3375, 0.5718], ["Ga", 0.8259, 0.6583, 0.5726], ["Ga", 0.8258, 0.1729, 0.5725], ["N", 0.1807, 0.6707, 0.5584], ["N", 0.3343, 0.9987, 0.5574], ["N", 0.1676, 0.1607, 0.5588], ["N", 0.3154, 0.4868, 0.5559], ["N", 0.5045, 0.8265, 0.5581], ["N", 0.4991, 0.3443, 0.5591], ["N", 0.6677, 0.6704, 0.5585], ["N", 0.8387, 0.0084, 0.5595], ["N", 0.6533, 0.1622, 0.559], ["N", 0.8407, 0.4995, 0.5596], ["N", 0.9942, 0.8279, 0.5588], ["N", 0.9978, 0.3328, 0.5592], ["Ga", 0.1688, 0.6635, 0.5183], ["Ga", 0.3364, 0.0026, 0.5175], ["Ga", 0.1667, 0.1667, 0.5192], ["Ga", 0.3307, 0.4981, 0.5177], ["Ga", 0.5006, 0.8316, 0.519], ["Ga", 0.5003, 0.336, 0.5192], ["Ga", 0.6665, 0.6677, 0.519], ["Ga", 0.8337, 0.0015, 0.5197], ["Ga", 0.6651, 0.1662, 0.5192], ["Ga", 0.835, 0.5, 0.5197], ["Ga", 0.9959, 0.8329, 0.5181], ["Ga", 0.0001, 0.3332, 0.5196], ["N", 0.0, 0.5, 0.5056], ["N", 0.1667, 0.8333, 0.5056], ["N", 0.0, 0.0, 0.5056], ["N", 0.1667, 0.3333, 0.5056], ["N", 0.3333, 0.6667, 0.5056], ["N", 0.3333, 0.1667, 0.5056], ["N", 0.5, 0.5, 0.5056], ["N", 0.6667, 0.8333, 0.5056], ["N", 0.5, 0.0, 0.5056], ["N", 0.6667, 0.3333, 0.5056], ["N", 0.8333, 0.6667, 0.5056], ["N", 0.8333, 0.1667, 0.5056], ["Ga", 0.0, 0.5, 0.4658], ["Ga", 0.1667, 0.8333, 0.4658], ["Ga", 0.0, 0.0, 0.4658], ["Ga", 0.1667, 0.3333, 0.4658], ["Ga", 0.3333, 0.6667, 0.4658], ["Ga", 0.3333, 0.1667, 0.4658], ["Ga", 0.5, 0.5, 0.4658], ["Ga", 0.6667, 0.8333, 0.4658], ["Ga", 0.5, 0.0, 0.4658], ["Ga", 0.6667, 0.3333, 0.4658], ["Ga", 0.8333, 0.6667, 0.4658], ["Ga", 0.8333, 0.1667, 0.4658], ["N", 0.1667, 0.6667, 0.4527], ["N", 0.3333, 1.0, 0.4527], ["N", 0.1667, 0.1667, 0.4527], ["N", 0.3333, 0.5, 0.4527], ["N", 0.5, 0.8333, 0.4527], ["N", 0.5, 0.3333, 0.4527], ["N", 0.6667, 0.6667, 0.4527], ["N", 0.8333, 1.0, 0.4527], ["N", 0.6667, 0.1667, 0.4527], ["N", 0.8333, 0.5, 0.4527], ["N", 0.0, 0.8333, 0.4527], ["N", 1.0, 0.3333, 0.4527], ["Ga", 0.1667, 0.6667, 0.4128], ["Ga", 0.3333, 1.0, 0.4128], ["Ga", 0.1667, 0.1667, 0.4128], ["Ga", 0.3333, 0.5, 0.4128], ["Ga", 0.5, 0.8333, 0.4128], ["Ga", 0.5, 0.3333, 0.4128], ["Ga", 0.6667, 0.6667, 0.4128], ["Ga", 0.8333, 1.0, 0.4128], ["Ga", 0.6667, 0.1667, 0.4128], ["Ga", 0.8333, 0.5, 0.4128], ["Ga", 0.0, 0.8333, 0.4128], ["Ga", 1.0, 0.3333, 0.4128], ["N", 0.0, 0.5, 0.3998], ["N", 0.1667, 0.8333, 0.3998], ["N", 0.0, 0.0, 0.3998], ["N", 0.1667, 0.3333, 0.3998], ["N", 0.3333, 0.6667, 0.3998], ["N", 0.3333, 0.1667, 0.3998], ["N", 0.5, 0.5, 0.3998], ["N", 0.6667, 0.8333, 0.3998], ["N", 0.5, 0.0, 0.3998], ["N", 0.6667, 0.3333, 0.3998], ["N", 0.8333, 0.6667, 0.3998], ["N", 0.8333, 0.1667, 0.3998], ["Ga", 0.0, 0.5, 0.3599], ["Ga", 0.1667, 0.8333, 0.3599], ["Ga", 0.0, 0.0, 0.3599], ["Ga", 0.1667, 0.3333, 0.3599], ["Ga", 0.3333, 0.6667, 0.3599], ["Ga", 0.3333, 0.1667, 0.3599], ["Ga", 0.5, 0.5, 0.3599], ["Ga", 0.6667, 0.8333, 0.3599], ["Ga", 0.5, 0.0, 0.3599], ["Ga", 0.6667, 0.3333, 0.3599], ["Ga", 0.8333, 0.6667, 0.3599], ["Ga", 0.8333, 0.1667, 0.3599], ["N", 0.1667, 0.6667, 0.3469], ["N", 0.3333, 1.0, 0.3469], ["N", 0.1667, 0.1667, 0.3469], ["N", 0.3333, 0.5, 0.3469], ["N", 0.5, 0.8333, 0.3469], ["N", 0.5, 0.3333, 0.3469], ["N", 0.6667, 0.6667, 0.3469], ["N", 0.8333, 1.0, 0.3469], ["N", 0.6667, 0.1667, 0.3469], ["N", 0.8333, 0.5, 0.3469], ["N", 0.0, 0.8333, 0.3469], ["N", 1.0, 0.3333, 0.3469], ["H", 0.3333, 1.0, 0.3261], ["H", 0.1667, 0.1667, 0.3261], ["H", 0.3333, 0.5, 0.3261], ["H", 0.5, 0.8333, 0.3261], ["H", 0.6667, 0.6667, 0.3261], ["H", 0.6667, 0.1667, 0.3261], ["H", 0.8333, 0.5, 0.3261], ["H", 0.0, 0.8333, 0.3261], ["H", 1.0, 0.3333, 0.3261], ["Ga", 0.0016, 0.5051, 0.9992], ["Ga", 0.1661, 0.8347, 0.0059], ["Ga", 0.0018, 0.9984, 0.9961], ["Ga", 0.1587, 0.327, 0.9978], ["Ga", 0.332, 0.6629, 0.9989], ["Ga", 0.3373, 0.1698, 0.9973], ["Ga", 0.5007, 0.5005, 0.0064], ["Ga", 0.6674, 0.8377, 0.9989], ["Ga", 0.4985, 0.0005, 0.9987], ["Ga", 0.6753, 0.3347, 0.9998], ["Ga", 0.829, 0.668, 0.9985], ["Ga", 0.8359, 0.1688, 0.0054], ["N", 0.1704, 0.6689, 0.0135], ["N", 0.3324, 0.0038, 0.0133], ["N", 0.169, 0.1656, 0.0118], ["N", 0.3297, 0.4952, 0.0128], ["N", 0.4977, 0.8314, 0.0124], ["N", 0.5053, 0.3341, 0.0125], ["N", 0.6653, 0.6705, 0.0136], ["N", 0.837, 0.0016, 0.0128], ["N", 0.667, 0.1655, 0.0139], ["N", 0.8353, 0.5047, 0.0129], ["N", 0.9968, 0.8307, 0.0131], ["N", 0.9994, 0.3385, 0.0139], ["Ga", 0.1672, 0.6659, 0.0533], ["Ga", 0.3344, 0.0021, 0.0531], ["Ga", 0.1669, 0.1661, 0.0514], ["Ga", 0.331, 0.4991, 0.053], ["Ga", 0.4997, 0.8331, 0.052], ["Ga", 0.5004, 0.3315, 0.053], ["Ga", 0.6681, 0.6688, 0.0534], ["Ga", 0.8344, 0.9992, 0.0528], ["Ga", 0.6659, 0.1663, 0.0534], ["Ga", 0.834, 0.5011, 0.0523], ["Ga", 0.9981, 0.8333, 0.0529], ["Ga", 0.001, 0.3351, 0.0533], ["N", 0.0, 0.5, 0.0659], ["N", 0.1667, 0.8333, 0.0659], ["N", 0.0, 0.0, 0.0659], ["N", 0.1667, 0.3333, 0.0659], ["N", 0.3333, 0.6667, 0.0659], ["N", 0.3333, 0.1667, 0.0659], ["N", 0.5, 0.5, 0.0659], ["N", 0.6667, 0.8333, 0.0659], ["N", 0.5, 0.0, 0.0659], ["N", 0.6667, 0.3333, 0.0659], ["N", 0.8333, 0.6667, 0.0659], ["N", 0.8333, 0.1667, 0.0659], ["Ga", 0.0, 0.5, 0.1058], ["Ga", 0.1667, 0.8333, 0.1058], ["Ga", 0.0, 0.0, 0.1058], ["Ga", 0.1667, 0.3333, 0.1058], ["Ga", 0.3333, 0.6667, 0.1058], ["Ga", 0.3333, 0.1667, 0.1058], ["Ga", 0.5, 0.5, 0.1058], ["Ga", 0.6667, 0.8333, 0.1058], ["Ga", 0.5, 0.0, 0.1058], ["Ga", 0.6667, 0.3333, 0.1058], ["Ga", 0.8333, 0.6667, 0.1058], ["Ga", 0.8333, 0.1667, 0.1058], ["N", 0.1667, 0.6667, 0.1189], ["N", 0.3333, 1.0, 0.1189], ["N", 0.1667, 0.1667, 0.1189], ["N", 0.3333, 0.5, 0.1189], ["N", 0.5, 0.8333, 0.1189], ["N", 0.5, 0.3333, 0.1189], ["N", 0.6667, 0.6667, 0.1189], ["N", 0.8333, 1.0, 0.1189], ["N", 0.6667, 0.1667, 0.1189], ["N", 0.8333, 0.5, 0.1189], ["N", 0.0, 0.8333, 0.1189], ["N", 1.0, 0.3333, 0.1189], ["Ga", 0.1667, 0.6667, 0.1587], ["Ga", 0.3333, 1.0, 0.1587], ["Ga", 0.1667, 0.1667, 0.1587], ["Ga", 0.3333, 0.5, 0.1587], ["Ga", 0.5, 0.8333, 0.1587], ["Ga", 0.5, 0.3333, 0.1587], ["Ga", 0.6667, 0.6667, 0.1587], ["Ga", 0.8333, 1.0, 0.1587], ["Ga", 0.6667, 0.1667, 0.1587], ["Ga", 0.8333, 0.5, 0.1587], ["Ga", 0.0, 0.8333, 0.1587], ["Ga", 1.0, 0.3333, 0.1587], ["N", 0.0, 0.5, 0.1718], ["N", 0.1667, 0.8333, 0.1718], ["N", 0.0, 0.0, 0.1718], ["N", 0.1667, 0.3333, 0.1718], ["N", 0.3333, 0.6667, 0.1718], ["N", 0.3333, 0.1667, 0.1718], ["N", 0.5, 0.5, 0.1718], ["N", 0.6667, 0.8333, 0.1718], ["N", 0.5, 0.0, 0.1718], ["N", 0.6667, 0.3333, 0.1718], ["N", 0.8333, 0.6667, 0.1718], ["N", 0.8333, 0.1667, 0.1718], ["Ga", 0.0, 0.5, 0.2116], ["Ga", 0.1667, 0.8333, 0.2116], ["Ga", 0.0, 0.0, 0.2116], ["Ga", 0.1667, 0.3333, 0.2116], ["Ga", 0.3333, 0.6667, 0.2116], ["Ga", 0.3333, 0.1667, 0.2116], ["Ga", 0.5, 0.5, 0.2116], ["Ga", 0.6667, 0.8333, 0.2116], ["Ga", 0.5, 0.0, 0.2116], ["Ga", 0.6667, 0.3333, 0.2116], ["Ga", 0.8333, 0.6667, 0.2116], ["Ga", 0.8333, 0.1667, 0.2116], ["N", 0.1667, 0.6667, 0.2247], ["N", 0.3333, 1.0, 0.2247], ["N", 0.1667, 0.1667, 0.2247], ["N", 0.3333, 0.5, 0.2247], ["N", 0.5, 0.8333, 0.2247], ["N", 0.5, 0.3333, 0.2247], ["N", 0.6667, 0.6667, 0.2247], ["N", 0.8333, 1.0, 0.2247], ["N", 0.6667, 0.1667, 0.2247], ["N", 0.8333, 0.5, 0.2247], ["N", 0.0, 0.8333, 0.2247], ["N", 1.0, 0.3333, 0.2247], ["H", 0.3333, 1.0, 0.2455], ["H", 0.1667, 0.1667, 0.2455], ["H", 0.3333, 0.5, 0.2455], ["H", 0.5, 0.8333, 0.2455], ["H", 0.6667, 0.6667, 0.2455], ["H", 0.6667, 0.1667, 0.2455], ["H", 0.8333, 0.5, 0.2455], ["H", 0.0, 0.8333, 0.2455], ["H", 1.0, 0.3333, 0.2455], ["O", 0.1328, 0.8051, 0.8598], ["O", 0.3247, 0.0028, 0.66], ["La", 0.7581, 0.698, 0.7439], ["O", 0.2148, 0.0746, 0.8921], ["La", 0.4605, 0.3125, 0.701], ["O", 0.7576, 0.6025, 0.7872], ["La", 0.4742, 0.834, 0.9367], ["O", 0.9638, 0.8688, 0.7262], ["O", 0.293, 0.0948, 0.7163], ["O", 0.6137, 0.1822, 0.7279], ["O", 0.3527, 0.7931, 0.8952], ["La", 0.2139, 0.8015, 0.6289], ["O", 0.5786, 0.866, 0.8367], ["N", 0.1751, 0.5774, 0.8288], ["La", 0.3777, 0.3053, 0.8303], ["La", 0.3425, 0.7166, 0.7981], ["O", 0.798, 0.6424, 0.6098], ["La", 0.6885, 0.0082, 0.7511], ["O", 0.3629, 0.1472, 0.6072], ["La", 0.1937, 0.4673, 0.6399], ["O", 0.2816, 0.3654, 0.7174], ["O", 0.502, 0.1737, 0.8458], ["La", 0.8647, 0.8139, 0.6425], ["O", 0.7365, 0.8474, 0.7766], ["O", 0.2611, 0.805, 0.7181], ["O", 0.6188, 0.6931, 0.655], ["La", 0.5544, 0.1447, 0.6325], ["O", 0.6532, 0.3593, 0.6086], ["O", 0.5525, 0.47, 0.8581], ["La", 0.8535, 0.5322, 0.9341], ["N", 0.4367, 0.5981, 0.6042], ["La", 0.9682, 0.0413, 0.8003], ["La", 0.6705, 0.9611, 0.8821], ["La", 0.6184, 0.0734, 0.8186], ["O", 0.0247, 0.0286, 0.6705], ["O", 0.9959, 0.4404, 0.909], ["La", 0.9803, 0.3634, 0.8188], ["O", 0.3573, 0.3602, 0.6582], ["La", 0.1662, 0.1558, 0.9347], ["La", 0.9914, 0.893, 0.8752], ["O", 0.8734, 0.1569, 0.7221], ["La", 0.6931, 0.33, 0.8728], ["O", 0.2733, 0.5761, 0.7588], ["O", 0.0834, 0.5005, 0.71], ["La", 0.116, 0.8646, 0.6946], ["O", 0.8788, 0.7325, 0.9097], ["O", 0.4297, 0.5143, 0.8064], ["La", 0.546, 0.489, 0.6308], ["La", 0.0259, 0.246, 0.8814], ["La", 0.1518, 0.6137, 0.8736], ["O", 0.3188, 0.6351, 0.9616], ["N", 0.2463, 0.4129, 0.9074], ["La", 0.4777, 0.9779, 0.6974], ["N", 0.4882, 0.0153, 0.9621], ["N", 0.0093, 0.7208, 0.6545], ["O", 0.9527, 0.336, 0.6584], ["La", 0.3372, 0.3873, 0.7646], ["O", 0.8951, 0.8371, 0.8309], ["O", 0.0993, 0.2071, 0.838], ["La", 0.8659, 0.1135, 0.6408], ["O", 0.6148, 0.3901, 0.9145], ["O", 0.6447, 0.3327, 0.6676], ["N", 0.6305, 0.9951, 0.6575], ["O", 0.7057, 0.3276, 0.9633], ["La", 0.302, 0.0214, 0.7642], ["O", 0.4512, 0.2554, 0.7887], ["La", 0.5008, 0.5167, 0.9008], ["O", 0.0148, 0.9829, 0.6103], ["O", 0.8364, 0.5177, 0.732], ["O", 0.7101, 0.8822, 0.6103], ["La", 0.2074, 0.1384, 0.6389], ["La", 0.3536, 0.9919, 0.8773], ["Zr", 0.541, 0.1893, 0.9399], ["O", 0.0255, 0.5395, 0.963], ["O", 0.6198, 0.7593, 0.9092], ["La", 0.3215, 0.6089, 0.7115], ["O", 0.6726, 0.8484, 0.9621], ["La", 0.9901, 0.6799, 0.8164], ["O", 0.3376, 0.7104, 0.6544], ["Zr", 0.152, 0.4691, 0.9389], ["O", 0.8191, 0.143, 0.793], ["N", 0.1129, 0.3072, 0.9615], ["Zr", 0.8241, 0.8477, 0.9358], ["La", 0.6547, 0.692, 0.8169], ["O", 0.4544, 0.9187, 0.6078], ["O", 0.9179, 0.4644, 0.7858], ["O", 0.7958, 0.2034, 0.6082], ["La", 0.8469, 0.3353, 0.7026], ["O", 0.7918, 0.6607, 0.9624], ["N", 0.9012, 0.0188, 0.9037], ["La", 0.0711, 0.1331, 0.7209], ["O", 0.5379, 0.8319, 0.7202], ["O", 0.8956, 0.4789, 0.8491], ["La", 0.8709, 0.4824, 0.6348], ["O", 0.5543, 0.4604, 0.7397], ["Zr", 0.5396, 0.8087, 0.6365], ["La", 0.683, 0.374, 0.7667], ["O", 0.1429, 0.289, 0.6102], ["N", 0.5701, 0.1023, 0.9048], ["O", 0.495, 0.9769, 0.7805], ["N", 0.1453, 0.144, 0.7689], ["O", 0.3692, 0.1999, 0.96], ["N", 0.0816, 0.5552, 0.6108], ["La", 0.0675, 0.6131, 0.7494], ["N", 0.1712, 0.7966, 0.7846], ["O", 0.8019, 0.1798, 0.8575], ["N", 0.9961, 0.9672, 0.9594]]}, "definitions": "The barrier for holes is the channel's valence edge less the insulator's, and that for electrons is the insulator's conduction edge less the channel's. By our own rule, the glass's valence edge passes over one filled level for every 20 anions, which in oxides usually puts it 0.2 to 0.7 eV under the highest, and with nitrogen can put it further. Its conduction edge passes over up to as many empty levels that are spread over fewer than ten atoms.", "run_times": ["r²SCAN and HSE06 on the channel's crystal (4 atoms): 11 s on 16 vCPUs (Intel Xeon).", "melt, quench and vibrations of the glass with PET-MAD, 6 runs (94 atoms): 1,153 to 1,709 s each on 4 vCPUs (AMD EPYC).", "r²SCAN relaxation of the glass in the DFT code, 6 runs (94 atoms): 310 to 923 s each on 16 vCPUs (Intel Xeon).", "levels of the glass in the DFT code, once with HSE06 and twice with dielectric-dependent PBE0, 6 runs (94 atoms): 392 to 579 s each on 16 vCPUs (Intel Xeon).", "melt and quench of the insulator on the channel with PET-MAD, 10 runs (275 atoms): 778 to 1,650 s each on 16 vCPUs (AMD EPYC, Intel Xeon).", "r²SCAN relaxation of the stack in the DFT code, 10 runs (365 atoms): 653 to 1,180 s each on 16 vCPUs (AMD EPYC, Intel Xeon)."]}